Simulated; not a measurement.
{"formula": "Hf5Sb9", "space_group": "P4/n", "property": "electric field gradients and quadrupole couplings", "method": {"name": "r²SCAN", "program": "dft", "known_error": "In our tests on 74 crystals, 83 quadrupole couplings of various elements lay typically 10% from the measured ones, and within 25% four times in five, though small ones can be far off."}, "notes": ["The gradients are for atoms at rest. Vzz is the tensor's principal value of largest size. A coupling is the size of eQVzz/h, for the isotope's tabulated quadrupole moment Q (Stone, IAEA, INDC(NDS)-0833, 2021). A site's number counts its element's sites in the structure's order.", "Spin–orbit coupling is left out, which can move the gradients at and beside Hf and Sb. In our tests it moved some heavy elements' by next to nothing, and Bi's in Bi₂Se₃ by over half."], "caution": "Some of these results are doubtful; see the notes after them.", "structure": {"origin_choice": 2, "cell": {"a": 8.816, "c": 8.701}, "sites": [["Hf", "2c", 0.25, 0.25, 0.244], ["Hf", "8g", 0.0429, 0.6447, 0.2337], ["Sb", "2c", 0.25, 0.25, 0.8913], ["Sb", "8g", 0.0203, 0.169, 0.4977], ["Sb", "8g", 0.0537, 0.6531, 0.8813]], "relaxed_in": "r²SCAN", "starting_structure": "a calculated one from the Materials Project"}, "values": {"sites": {"Hf1": {"Vzz_1e21_V_per_m2": -5.96, "asymmetry": 0.0, "isotope": "177Hf", "quadrupole_coupling_size_MHz": 485, "highest_NQR_line_MHz": 104}, "Hf2": {"Vzz_1e21_V_per_m2": 6.3, "asymmetry": 0.18, "isotope": "177Hf", "quadrupole_coupling_size_MHz": 513, "highest_NQR_line_MHz": 110}, "Sb1": {"Vzz_1e21_V_per_m2": 1.92, "asymmetry": 0.0, "Vzz_axis": "along c (towards a neighbouring Hf)", "isotope": "121Sb", "quadrupole_coupling_size_MHz": 25.3, "highest_NQR_line_MHz": 7.58}, "Sb2": {"Vzz_1e21_V_per_m2": -28.4, "asymmetry": 0.47, "Vzz_axis": "at 28° to its shortest bond (to Hf)", "isotope": "121Sb", "quadrupole_coupling_size_MHz": 373, "highest_NQR_line_MHz": 108}, "Sb3": {"Vzz_1e21_V_per_m2": -5.29, "asymmetry": 0.92, "Vzz_axis": "at right angles to c", "isotope": "121Sb", "quadrupole_coupling_size_MHz": 69.5, "highest_NQR_line_MHz": 18.6}}}, "ground_state": {"method": "r²SCAN", "program": "dft", "energy_above_hull_meV_per_atom": 0, "magnetic_order": "none"}, "notes_on_the_results": {"notes": ["By Löwdin's projections, Sb1's p orbital along the axis of Vzz holds 1.20 electrons, and the two across it 1.19 each on average; Sb2's p orbital along the axis of Vzz holds 1.31 electrons, and the two across it 1.04 each on average; Sb3's p orbital along the axis of Vzz holds 1.21 electrons, and the two across it 1.18 each on average. These counts move charge from anions to cations, so they compare only between sites with like neighbours, and to about 0.03 electron. In our tests such counts followed large changes of a gradient, but not always those of about 10%.", "At Hf1 and Hf2, a coarser mesh of k-points may change the gradient by up to a quarter, or by 0.04 × 10²¹ V/m² where it is small.", "Where the asymmetry is near 1, Vzz's sign and axis say little."]}, "run_times": {"this_property": ["r²SCAN single point with electric field gradients, 2 runs (28 atoms): 35 s (96 k-points) and 39 s (144 k-points) on 16 vCPUs (AMD EPYC).", "r²SCAN single point (28 atoms, 128 k-points): 58 s on 16 vCPUs (AMD EPYC).", "Together these used 35 vCPU-minutes."]}}